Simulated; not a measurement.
{"material": "amorphous SiO₂/largely crystalline HfO₂ with an oxide layer of Nb, at 3.6×10¹⁴ cations/cm²", "family": "thinner and thicker dipole layers between amorphous silica and largely crystalline hafnia", "design": {"dopant": "Nb", "codopant": null, "share": 50, "cations": 4}, "added_cations_1e14_per_cm2": {"Nb": 3.63}, "method": "Learned potentials made this structure. NEP89 quenched the two films, and PET-MAD relaxed them, and then, with every mass set to 25 u, melted the middle of the stack at 5000 K, held it at 3200 K for 4.5 ps, cooled it to 1400 K in 9 ps and then to 100 K, and relaxed it. r²SCAN at 500 eV (PAW, Γ point, dipole correction) then relaxed it for up to 12 steps, towards 0.12 eV/Å. Atoms tagged 0 stayed where the potentials put them, and those tagged 2 moved as one body. The undoped stacks' and crystalline oxides' values were calculated beforehand in the DFT code, with the same PAW files. A threshold shift is the vacuum step of a blank, which is the same stack with a layer of HfO₂, less this stack's. The blank's layer has as many cations as this one. What HSE06 adds to the blank is taken from a blank with eight. No cell was tested for whether bonds still join the silica to the hafnia.", "check_against_measurements": "At this dose the method failed its check. With La, Al and Y, mean shifts from the blank were 0.165 V off, where predicting no shift gives 0.166, though the three came out in the measured order. From the stack with no layer, which wasn't the check's zero, they were 0.05 V off. The measured values were interpolated or scaled from other doses, and the other elements and quantities are unchecked at this one. No measured shift was compared for Nb.", "limits": "There is no silicon channel, gate metal or fixed charge, and the layer was put at the interface by hand. The potentials have no explicit long-range electrostatics. PET-MAD's energies favour large dipoles more than r²SCAN's do, so it probably exaggerates differences between layers. The slab's free faces can set its gap. The melt's height is fixed by an assumed volume for each oxide, which the added thickness mostly repeats.", "note": "This is one small glass. Its step scatters from glass to glass by 0.6 to 1.2 V, depending on the layer, so only the mean of many is a prediction. A state's shares are as the DFT code divides it among the atoms, and another division would give other shares.", "zero_of_the_shifts": "The blank only adds HfO₂ to HfO₂, which should shift nothing, yet its vacuum step lies 0.21 ± 0.05 V from that of the stack with no layer, for an unknown cause. So the zero of these shifts is unsure by about that much, and those from the blank were mostly more negative than the measured ones.", "threshold_shift_of_all_cells_V": {"mean": -0.245, "standard_error": 0.067, "cells": 128, "mean_from_the_stack_with_no_layer": -0.032}, "r2SCAN": {"vacuum_step_hafnia_less_silica_eV": -1.026, "slab_gap_eV": 3.168, "highest_filled_state_shares": {"O": 0.94, "Si": 0.0, "Hf": 0.05, "Nb": 0.0}, "lowest_empty_state_shares": {"O": 0.31, "Si": 0.0, "Hf": 0.07, "Nb": 0.62}, "threshold_shift_V": -0.056, "largest_force_left_eV_per_angstrom": 0.088, "dopants": {"Nb": {"effective_coordination_number": 4.34, "oxygen_bond_angstrom": 1.908, "share_of_its_oxygens_on_Si": 0.19, "share_of_its_oxygens_on_Hf": 0.75}}, "Si_O_Si_bridges": 45, "oxygens_on_one_Si": 6, "O_O_bonds": 0}, "structure_from_the_learned_potentials": {"cell_angstrom": [10.5, 10.5, 28.0], "elements": "O O Si Si Si Si O Si O O O Si O O O O O O O O Si Si Si Si O O O O O O O Si O O O O O O Si O Si O O O Si Si Si Si O O Si Si Si O O O Si O O O O O O Si Si Si O O O O O O Hf O O O Hf O Hf O O Hf Hf O Hf O O O O Hf O Hf Hf O O O O O O O O O O O O O O O O Hf O O Hf Hf O Hf O O O O Hf Hf Hf O Hf Hf Hf Hf O O O O O O Hf O O O O Hf Hf O O Hf O Nb O O Nb O O Nb Nb O O O O O", "tags": "01000011111001110101001001000010001001101101101111101111101100010011000011211122222122212221112211222121211111121222211212121221121122211211212111111111111111", "positions_angstrom": [[1.488, 1.186, 7.004], [3.353, 1.177, 10.167], [5.208, 3.607, 6.348], [2.001, 6.512, 8.569], [0.108, 1.765, 7.699], [2.524, 10.424, 6.778], [10.017, 6.217, 11.904], [7.294, 2.544, 10.997], [3.212, 3.135, 11.779], [3.084, 0.721, 12.909], [5.193, 7.582, 16.839], [10.142, 4.735, 7.998], [2.964, 9.984, 8.297], [8.969, 7.556, 9.931], [4.964, 9.702, 10.216], [3.842, 8.748, 18.622], [0.076, 7.246, 5.205], [9.817, 10.115, 10.296], [6.92, 10.474, 6.217], [5.723, 7.371, 13.951], [5.449, 0.636, 6.551], [6.545, 5.991, 6.49], [3.912, 4.583, 11.549], [3.738, 6.014, 6.213], [5.057, 3.62, 7.965], [6.675, 3.627, 9.917], [7.717, 6.801, 5.734], [5.443, 2.107, 5.871], [2.614, 6.814, 5.38], [1.752, 9.341, 5.846], [2.377, 7.229, 9.919], [5.653, 4.68, 9.028], [9.348, 0.839, 7.189], [1.266, 7.563, 7.573], [7.428, 9.39, 11.033], [9.539, 5.99, 7.178], [3.376, 6.123, 7.798], [4.083, 7.82, 11.885], [8.972, 6.08, 10.634], [9.103, 8.836, 6.32], [4.726, 8.391, 13.272], [0.334, 1.827, 9.248], [10.342, 3.314, 7.218], [8.813, 1.983, 10.804], [6.85, 4.905, 12.566], [9.23, 7.217, 6.134], [2.65, 1.583, 11.592], [6.046, 10.165, 11.335], [4.449, 5.025, 10.062], [9.278, 4.922, 9.479], [10.211, 1.178, 10.576], [4.172, 0.146, 9.176], [2.664, 7.201, 11.488], [7.39, 3.344, 12.432], [7.522, 5.79, 11.37], [1.438, 7.987, 12.155], [0.132, 7.37, 12.917], [7.96, 9.428, 8.414], [0.991, 1.426, 11.563], [6.298, 1.274, 11.184], [6.523, 4.466, 5.922], [3.907, 4.44, 5.785], [3.986, 0.092, 6.031], [8.555, 9.126, 9.911], [1.427, 7.761, 5.956], [8.323, 10.082, 6.987], [5.227, 4.795, 12.468], [2.756, 5.644, 12.003], [5.176, 6.732, 6.023], [1.083, 5.178, 8.609], [6.45, 5.825, 8.14], [5.37, 0.556, 8.17], [7.525, 1.481, 18.472], [4.37, 0.138, 15.77], [7.475, 4.346, 20.973], [0.527, 4.412, 17.413], [8.4, 8.468, 17.257], [9.325, 5.568, 19.16], [7.476, 8.127, 22.352], [0.48, 6.88, 20.771], [3.975, 4.352, 20.983], [5.726, 5.462, 21.256], [3.974, 8.13, 22.358], [10.38, 8.176, 18.064], [5.726, 0.218, 21.265], [0.476, 4.351, 20.982], [9.225, 1.581, 22.745], [2.272, 6.837, 17.019], [2.224, 1.586, 22.752], [3.975, 2.882, 22.376], [5.726, 1.583, 22.742], [0.564, 6.307, 18.493], [7.471, 4.784, 18.414], [8.382, 1.038, 14.078], [2.226, 9.278, 22.789], [2.225, 4.03, 22.795], [0.563, 1.756, 17.071], [1.865, 0.386, 19.117], [9.222, 4.026, 22.794], [0.478, 9.605, 20.972], [3.968, 1.633, 20.789], [9.584, 9.935, 16.294], [2.224, 6.836, 22.736], [4.39, 5.486, 15.286], [7.474, 1.628, 20.787], [8.849, 3.084, 18.681], [0.677, 0.224, 14.196], [7.658, 6.66, 17.492], [7.313, 5.166, 14.085], [4.257, 2.571, 18.959], [6.213, 3.135, 18.882], [3.963, 6.881, 20.772], [0.636, 10.151, 17.806], [0.477, 8.128, 22.357], [5.728, 9.274, 22.784], [2.226, 0.224, 21.27], [7.476, 9.601, 20.966], [7.845, 8.118, 15.426], [7.132, 4.469, 16.446], [3.974, 9.605, 20.972], [2.585, 6.656, 15.139], [0.475, 2.881, 22.377], [5.061, 9.633, 17.387], [9.227, 6.831, 22.724], [0.412, 2.538, 18.934], [9.225, 5.462, 21.256], [2.225, 5.468, 21.261], [4.006, 6.826, 18.501], [7.047, 9.757, 17.887], [5.728, 4.028, 22.795], [5.609, 5.656, 19.076], [2.3, 3.066, 19.106], [5.724, 6.834, 22.723], [0.477, 1.633, 20.79], [7.475, 2.879, 22.373], [2.083, 4.568, 15.092], [9.43, 0.498, 18.98], [9.224, 9.271, 22.782], [5.279, 0.774, 18.744], [7.576, 2.969, 15.007], [9.227, 0.218, 21.265], [3.397, 8.543, 14.295], [7.474, 6.874, 20.768], [6.574, 6.51, 15.58], [4.116, 3.32, 17.079], [4.003, 3.606, 15.317], [5.509, 9.751, 12.809], [2.488, 2.142, 15.189], [2.743, 0.186, 14.805], [0.773, 6.828, 14.317], [7.46, 1.794, 16.559], [9.481, 10.117, 14.399], [0.785, 3.322, 15.893], [9.581, 8.584, 13.19], [9.703, 3.377, 15.03], [1.906, 9.868, 16.285], [5.525, 2.866, 14.612], [2.329, 5.8, 19.222]]}, "structure_after_r2SCAN": {"cell_angstrom": [10.5, 10.5, 28.0], "elements": "O O Si Si Si Si O Si O O O Si O O O O O O O O Si Si Si Si O O O O O O O Si O O O O O O Si O Si O O O Si Si Si Si O O Si Si Si O O O Si O O O O O O Si Si Si O O O O O O Hf O O O Hf O Hf O O Hf Hf O Hf O O O O Hf O Hf Hf O O O O O O O O O O O O O O O O Hf O O Hf Hf O Hf O O O O Hf Hf Hf O Hf Hf Hf Hf O O O O O O Hf O O O O Hf Hf O O Hf O Nb O O Nb O O Nb Nb O O O O O", "tags": "01000011111001110101001001000010001001101101101111101111101100010011000011211122222122212221112211222121211111121222211212121221121122211211212111111111111111", "positions_angstrom": [[1.488, 1.186, 7.004], [3.36, 1.223, 10.117], [5.208, 3.607, 6.348], [2.001, 6.512, 8.569], [0.108, 1.765, 7.699], [2.524, 10.424, 6.778], [10.046, 6.186, 11.846], [7.303, 2.544, 10.959], [3.214, 3.147, 11.788], [3.091, 0.663, 12.792], [5.217, 7.607, 16.69], [10.142, 4.735, 7.998], [2.964, 9.984, 8.297], [8.996, 7.565, 9.904], [4.958, 9.715, 10.221], [3.845, 8.773, 18.461], [0.076, 7.246, 5.205], [9.834, 10.12, 10.28], [6.92, 10.474, 6.217], [5.737, 7.349, 13.844], [5.449, 0.636, 6.551], [6.545, 5.991, 6.49], [3.921, 4.589, 11.534], [3.738, 6.014, 6.213], [5.057, 3.62, 7.965], [6.68, 3.631, 9.893], [7.717, 6.801, 5.734], [5.443, 2.107, 5.871], [2.614, 6.814, 5.38], [1.752, 9.341, 5.846], [2.38, 7.224, 9.912], [5.653, 4.68, 9.028], [9.348, 0.839, 7.189], [1.266, 7.563, 7.573], [7.436, 9.394, 11.014], [9.539, 5.99, 7.178], [3.376, 6.123, 7.798], [4.107, 7.845, 11.807], [8.987, 6.085, 10.594], [9.103, 8.836, 6.32], [4.751, 8.395, 13.199], [0.346, 1.831, 9.239], [10.342, 3.314, 7.218], [8.812, 1.98, 10.752], [6.872, 4.925, 12.496], [9.23, 7.217, 6.134], [2.652, 1.599, 11.542], [6.061, 10.178, 11.317], [4.436, 5.022, 10.044], [9.272, 4.915, 9.457], [10.219, 1.185, 10.562], [4.172, 0.146, 9.176], [2.682, 7.215, 11.471], [7.423, 3.364, 12.375], [7.522, 5.815, 11.3], [1.45, 7.993, 12.129], [0.13, 7.355, 12.858], [7.96, 9.428, 8.414], [0.994, 1.477, 11.538], [6.302, 1.284, 11.152], [6.523, 4.466, 5.922], [3.907, 4.44, 5.785], [3.986, 0.092, 6.031], [8.571, 9.131, 9.902], [1.427, 7.761, 5.956], [8.323, 10.082, 6.987], [5.25, 4.793, 12.424], [2.79, 5.668, 12.022], [5.176, 6.732, 6.023], [1.083, 5.178, 8.609], [6.45, 5.825, 8.14], [5.37, 0.556, 8.17], [7.549, 1.475, 18.318], [4.34, 0.155, 15.659], [7.496, 4.387, 20.798], [0.557, 4.426, 17.22], [8.429, 8.479, 17.117], [9.368, 5.576, 18.988], [7.497, 8.168, 22.177], [0.502, 6.921, 20.596], [3.997, 4.393, 20.808], [5.748, 5.504, 21.081], [3.995, 8.171, 22.183], [10.408, 8.192, 17.904], [5.747, 0.259, 21.09], [0.497, 4.392, 20.807], [9.247, 1.622, 22.57], [2.302, 6.836, 16.848], [2.246, 1.627, 22.577], [3.997, 2.923, 22.201], [5.747, 1.624, 22.567], [0.587, 6.323, 18.306], [7.505, 4.784, 18.27], [8.376, 1.02, 13.925], [2.247, 9.319, 22.614], [2.247, 4.071, 22.62], [0.58, 1.778, 16.913], [1.882, 0.464, 18.943], [9.243, 4.067, 22.619], [0.5, 9.646, 20.797], [3.989, 1.674, 20.614], [9.572, 9.982, 16.174], [2.245, 6.877, 22.561], [4.415, 5.442, 15.18], [7.495, 1.669, 20.612], [8.872, 3.085, 18.512], [0.655, 0.165, 14.064], [7.686, 6.666, 17.35], [7.365, 5.196, 13.992], [4.294, 2.595, 18.796], [6.232, 3.153, 18.719], [3.985, 6.922, 20.597], [0.626, 10.18, 17.685], [0.499, 8.169, 22.182], [5.749, 9.315, 22.609], [2.247, 0.265, 21.095], [7.497, 9.642, 20.791], [7.887, 8.133, 15.284], [7.148, 4.459, 16.314], [3.995, 9.646, 20.797], [2.612, 6.616, 14.988], [0.497, 2.922, 22.202], [5.079, 9.651, 17.252], [9.248, 6.872, 22.549], [0.473, 2.598, 18.772], [9.247, 5.503, 21.081], [2.246, 5.509, 21.086], [4.021, 6.854, 18.342], [7.063, 9.759, 17.721], [5.75, 4.069, 22.62], [5.619, 5.672, 18.904], [2.34, 3.138, 18.934], [5.745, 6.875, 22.548], [0.499, 1.674, 20.615], [7.497, 2.92, 22.198], [2.113, 4.546, 14.906], [9.429, 0.484, 18.834], [9.246, 9.312, 22.607], [5.326, 0.776, 18.626], [7.591, 2.964, 14.868], [9.248, 0.259, 21.09], [3.414, 8.537, 14.198], [7.495, 6.916, 20.593], [6.608, 6.511, 15.478], [4.136, 3.219, 16.883], [4.027, 3.565, 15.132], [5.536, 9.769, 12.794], [2.478, 2.12, 15.013], [2.714, 0.156, 14.689], [0.752, 6.824, 14.264], [7.48, 1.791, 16.407], [9.444, 10.085, 14.28], [0.794, 3.315, 15.711], [9.56, 8.553, 13.066], [9.714, 3.37, 14.855], [1.878, 9.853, 16.157], [5.555, 2.83, 14.438], [2.34, 5.843, 19.056]]}, "run_times": ["melt and quench of 2 cells with the learned potential PET-MAD, 64 runs (158 atoms): 1,985 to 5,702 s each on 4 vCPUs (AMD EPYC, Intel Xeon).", "r²SCAN relaxation, 128 runs (158 atoms): 85 to 743 s each on 16 vCPUs (AMD EPYC, Intel Xeon).", "HSE06 single point, 4 runs (158 atoms): 402 to 542 s each on 16 vCPUs (AMD EPYC)."]}